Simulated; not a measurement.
{"title": "A matched pair for the selective deposition of SiGe or Ge: GeCl₄, with no inhibitor, on bare Si and on SiO₂", "precursor": "GeCl₄ [germanium tetrachloride]", "series": ["Selective deposition: GeCl₄ [germanium tetrachloride], with no inhibitor, on two surfaces. The first is each member in turn, and the second is amorphous SiO₂ with 4.1 OH per nm²", "Selective deposition: each precursor, with no inhibitor, on two surfaces. The first is bare Si(100), with buckled dimers (p(2×2)), and the second is amorphous SiO₂ with 4.1 OH per nm²", "Selective deposition: GeCl₄ [germanium tetrachloride], with no inhibitor, on two surfaces. The first is bare Si(100), with buckled dimers (p(2×2)), and the second is each member in turn"], "method": "Plane-wave PAW DFT, on periodic slabs. Learned potentials quenched any glass and proposed the poses and paths, and r²SCAN+rVV10 refined the lowest, so it gives the structures, bond lengths and charges. The other functionals' energies are single points on those structures, with hybrids only where the slab has a gap. A lower pose or path may exist, and only a few sorts of first reaction were searched.", "known_errors": "Such calculations failed our test of whether they predict a measured selectivity. A kinetic rule, which we fixed beforehand, turned their energies into a call of growth on one surface, on the other, or with no selectivity. It was right for 22 of 50 published cases (44%), where always saying “no selectivity” is right for 25. Of the 25 selective cases it got 6 and had 3 backwards, and it called 9 of the other 25 selective. Where all the functionals agreed it was right for 19 of 38. On 24 further cases it got 11, as does that same guess. This tests the slabs, the energies and that rule together, and says nothing of any one energy's accuracy. The simpler comparisons of rates that are given here weren't tested themselves, and neither they nor the methods' agreement should be read as a forecast of whether or where a film grows. Each surface is one small, ideal patch, which is taken to stay as it is. A rate is that of the most reactive site that was found, however scarce, so a face with few such sites can seem as reactive as one with many. Steps, grain boundaries, dirt, later reactions, the precursor's decomposition in the gas and the growth of nuclei are left out, so a ratio of first steps' rates isn't a film's selectivity. This method's transition states missed our check against measurements: r²SCAN+rVV10 put 18 of 19, mostly of small molecules on silicon and metals, lower against the gas than experiments do, and was off by 0.38 eV on average (76% of their mean size, or 3.7 decades in a rate at 250 °C), and rev-vdW-DF2 by 0.30 eV (59%). A second check judged r²SCAN+rVV10's mean errors by pass marks that we fixed beforehand. Its measurements are mostly of small molecules, and its desorptions mostly of weakly bound ones, near 200 K. The 55 free-energy barriers to desorption from metals were 22% off, mostly too high, which passes, but is no better than guessing one value for all (rev-vdW-DF2 was 30% off, mostly too low, and misses). Without Au and Ag r²SCAN+rVV10's error is 32%, which would miss. The 31 on bare oxides and graphite were 18% off, which passes (rev-vdW-DF2 was 29% off, and misses). The 20 prefactors of desorption were 1.5 decades off, mostly too high, which only just passes, but is no better than guessing one value for all. The 16 free-energy barriers to a first reaction on metals were 26% off, mostly too low, which misses (rev-vdW-DF2 was 26% off, mostly too low, and misses). The 14 free-energy barriers to a layer's decomposition on metals were 51% off, mostly too high, which misses, and is no better than guessing one value for all (rev-vdW-DF2 was 50% off, and misses). The worst was four times too high, in a perfect layer that left its fragments no free site, and 3 more layers gave no value. The 10 chances that a precursor reacts at a collision were 4.2 decades off, too high in 8, which misses, and is no better than guessing one value for all (rev-vdW-DF2 was 4.0 decades off, too high in 8, and misses). About half of those references are our estimates from the dose that saturates a face, whereas the calculation is for its best site. The 12 chances that H₂ or CH₄ reacts at a collision with a metal were 1.6 decades off, too high in 12, which passes (rev-vdW-DF2 was 1.0 decades off, too high in 10, and passes). The 43 full layers' densities were 27% off, which misses. On metals the outcome was right for 42 of 43 molecules that react on heating, and 18 of 27 that leave whole, which misses. Another 5 of its slowest cases hadn't ended. No rate was checked for a precursor of Mo, Ru or Hf, on a native oxide, or for any precursor on a layer. The SiO₂ slab isn't in its lowest form. The values here count from the slab as it was prepared, unless they say otherwise.", "definitions": "Energies are electronic ones, in eV, with no zero-point term. A binding energy, a top and a reaction energy count from the surface and the molecule apart, and are negative where they lie lower. A reaction's top is its highest saddle, or what stands in for one, and its products may lie higher still. Its barrier is that top above the whole molecule's bound state, as it's given. No barrier was searched between that state and the gas or a path's start, so the desorption barrier is taken as the binding's size. A reaction's values are those of the site where its path was followed, and its product may lie lower at another. A table of the fastest reaction's rates takes each method's own fastest at each temperature. A star marks what is bound to the surface, and ·H a molecule or ligand that has taken up a hydrogen.", "rates": {"about": "Rates are by transition-state theory, from each named method's energies on r²SCAN+rVV10's structures, with a value for each temperature. The spread is the range of the methods' logarithms. rev-vdW-DF2 and optB88-vdW are close kin, so their agreement shows little. Gases are ideal, with their translation, rigid rotation, symmetry number and spin. Calculated vibrations are r²SCAN+rVV10's harmonic ones, of the whole molecule and of the surface's light atoms that it engages. A small imaginary one counts as real, and any under 50 cm⁻¹ is raised to that. Every site is taken to cover 0.2 nm², to match the calculated one, to ignore its neighbours and to trap each molecule that strikes it while it's empty. Desorption follows from that by detailed balance. “At once” marks a constant over kT/h, about 10¹³ s⁻¹, where this theory fails and no spread is given. A reaction's rate is how fast an unreacted site is converted for good, if that were its only reaction. A product can fall back until its by-product leaves, or until a further step uses it up, which is assumed to take a second. Only the time that a site spends unreacted is counted, so a rate can exceed that step's. The rate includes the wait for a molecule, so it can't exceed the collisions, and methods that all reach that limit may still differ on the barrier. Tunnelling, other conformers and a weakly bound molecule's free gliding are left out, so the spread isn't the whole error. These are single steps on an ideal face, and not rates of growth.", "celsius": [400, 500, 600], "pressures_Pa": {"precursor": 10}}, "surfaces": {"bare Si": {"is": "bare Si(100), with buckled dimers (p(2×2))", "note": "The p(2×2) buckling stands in for the real face's closely related c(4×2).", "slab's_band_edges_from_the_vacuum_eV": {"r²SCAN+rVV10": {"highest_filled": -5.35, "lowest_empty": -4.9}, "HSE06-D3(BJ)": {"highest_filled": -5.51, "lowest_empty": -4.7}}}, "SiO₂": {"is": "amorphous SiO₂ with 4.1 OH per nm²", "note": "This is one patch of 1.5 nm² of one glass, whose sites differ from each other and from other patches'. It has strained small rings, and hollows about 5 Å deep.", "its_form_here": "These are the values of another form of the surface, 0.02 eV below the prepared one in r²SCAN+rVV10, to which it relaxed once a molecule was taken off.", "slab's_band_edges_from_the_vacuum_eV": {"r²SCAN+rVV10": {"highest_filled": -7.93, "lowest_empty": -1.73}, "HSE06-D3(BJ)": {"highest_filled": -8.87, "lowest_empty": -1.55}}}}, "precursor_on_the_clean_surfaces": {"bare Si": {"cell": "1.18 nm², 72 atoms before the gas, 2×2 k-points and 510 eV", "doubts": ["Scissions were searched for within a row of dimers. One across the trough between two rows is given only if a pose fell that way, and its top might be lower, as one molecule's was by 0.25 eV.", "Some of these results are doubtful; see the notes after them."], "whole_molecule": {"held_by": "no bond or hydrogen bond, going by distances", "shortest_distances_Å": {"its Cl to the face's Si": 3.1}, "binding_energy_eV": {"r²SCAN+rVV10": -0.45, "rev-vdW-DF2": -0.46, "optB88-vdW": -0.59, "HSE06-D3(BJ)": -0.65, "spread": "0.20 eV (44%)"}, "vibrations": "calculated", "desorption": {"log10_rate_constant_per_second": {"r²SCAN+rVV10": [13.1, "at once", "at once"], "rev-vdW-DF2": [13.0, "at once", "at once"], "optB88-vdW": [12.1, 12.5, 12.8], "HSE06-D3(BJ)": [11.6, 12.1, 12.5], "spread": [1.5, null, null]}}}, "fastest_reaction_by_r²SCAN+rVV10_at_500_C": {"equation": "GeCl₄ → GeCl₃* + Cl*", "doubts": ["Some of these results are doubtful; see the notes after them."], "sort": "scission of its Ge–Cl bond", "lengths_at_its_top_Å": {"Ge–Cl, parting": 2.23, "Ge–Si, forming": 3.54, "Cl–Si, forming": 2.45}, "barrier_eV": {"r²SCAN+rVV10": 0.09, "rev-vdW-DF2": 0.09, "optB88-vdW": 0.11, "HSE06-D3(BJ)": 0.12, "spread": "0.03 eV"}, "top_eV": {"r²SCAN+rVV10": -0.36, "rev-vdW-DF2": -0.38, "optB88-vdW": -0.48, "HSE06-D3(BJ)": -0.53, "spread": "0.17 eV (47%)"}, "reaction_energy_eV": {"r²SCAN+rVV10": -3.24, "rev-vdW-DF2": -3.09, "optB88-vdW": -3.28, "HSE06-D3(BJ)": -3.44, "spread": "0.35 eV (11%)"}, "vibrations": "calculated", "log10_prefactor_per_second_at_500_C": 12.3, "notes_on_the_results": {"doubts": ["Another proposed path, which might be lower, came to nothing in DFT."]}}, "log10_rate_of_the_fastest_reaction_per_site_per_second": {"r²SCAN+rVV10": [2.7, 2.4, 2.3], "rev-vdW-DF2": [2.7, 2.5, 2.3], "optB88-vdW": [3.5, 3.2, 2.9], "HSE06-D3(BJ)": [3.7, 3.4, 3.2], "spread": [1.0, 1.0, 0.9]}, "notes_on_the_results": {"doubts": ["The search for poses also met a reacted state (GeCl₄ → GeCl₂* + Cl* + Cl*) at about -4.9 eV in r²SCAN+rVV10, below the bound molecule and every product on the surface that is given. No path to it is given, so the molecule may be held more firmly than these values and rates suggest."]}}, "SiO₂": {"cell": "1.45 nm², 101 atoms before the gas, 1×1 k-points and 540 eV", "whole_molecule": {"held_by": "1 hydrogen bond between its Cl and the face's H", "shortest_distances_Å": {"its Cl to the face's H": 2.28}, "bader_charge_of_the_bound_molecule_e": 0.04, "binding_energy_eV": {"r²SCAN+rVV10": -0.61, "rev-vdW-DF2": -0.56, "optB88-vdW": -0.81, "HSE06-D3(BJ)": -0.77, "ωB97M-V": -0.64, "spread": "0.25 eV (41%)"}, "vibrations": "calculated", "desorption": {"log10_prefactor_per_second_at_500_C": 15.5, "log10_rate_constant_per_second": {"r²SCAN+rVV10": [12.2, 12.6, 12.9], "rev-vdW-DF2": [12.6, 13.0, 13.2], "optB88-vdW": [10.7, 11.3, 11.8], "HSE06-D3(BJ)": [11.0, 11.6, 12.0], "ωB97M-V": [12.0, 12.4, 12.8], "spread": [1.9, 1.7, 1.4]}}}, "fastest_reaction_by_r²SCAN+rVV10_at_500_C": {"equation": "O–H* + GeCl₄ → O–GeCl₃* + HCl", "sort": "exchange of its Cl with the face's O–H", "lengths_at_its_top_Å": {"O–H, parting": 0.99, "Ge–Cl, parting": 2.64, "H–Cl, forming": 2.06, "Ge–O, forming": 1.89}, "barrier_eV": {"r²SCAN+rVV10": 0.99, "rev-vdW-DF2": 1.03, "optB88-vdW": 1.16, "HSE06-D3(BJ)": 1.19, "ωB97M-V": 1.14, "spread": "0.20 eV (20%)"}, "top_eV": {"r²SCAN+rVV10": 0.38, "rev-vdW-DF2": 0.47, "optB88-vdW": 0.35, "HSE06-D3(BJ)": 0.41, "ωB97M-V": 0.5, "spread": "0.15 eV (39%)"}, "reaction_energy_with_the_by_product_in_the_gas_eV": {"r²SCAN+rVV10": 0.16, "rev-vdW-DF2": 0.21, "optB88-vdW": 0.1, "HSE06-D3(BJ)": 0.11, "ωB97M-V": 0.09, "spread": "0.12 eV (75%)"}, "desorption_barrier_of_the_by_product_eV": {"r²SCAN+rVV10": 0.38, "rev-vdW-DF2": 0.32, "optB88-vdW": 0.38, "HSE06-D3(BJ)": 0.36, "ωB97M-V": 0.32, "spread": "0.06 eV (16%)"}, "vibrations": "calculated", "log10_prefactor_per_second_at_500_C": 11.5}, "log10_rate_of_the_fastest_reaction_per_site_per_second": {"r²SCAN+rVV10": [-3.1, -2.7, -2.4], "rev-vdW-DF2": [-3.8, -3.3, -3.0], "optB88-vdW": [-2.9, -2.5, -2.2], "HSE06-D3(BJ)": [-3.4, -2.9, -2.6], "ωB97M-V": [-4.0, -3.5, -3.1], "spread": [1.1, 1.0, 0.9]}}}, "comparison": {"about": "These are calculated steps on ideal slabs, and no forecast of whether or where a film grows, even where the methods agree. A rule that we built on such steps called 22 of 50 published cases of selective deposition rightly (44%), where always saying “no selectivity” gets 25. What follows comes from the same states as the rates above. The precursor's uptake is how often an empty site gains it for at least a second. Where the bound molecule stays that long, every collision is assumed to count, less any that a calculated saddle before that state turns back. Otherwise it's the collisions times the chance of its likeliest reaction that leaves its central atom there. It has a range where a product can fall back or carry that atom off, or where the whole molecule, if it ignored its neighbours, would fill most sites but leaves within a second, as the further step that uses that state up takes a second or no time. Where r²SCAN+rVV10 has a by-product leave within that second, its calculated exit is the further step, and gives no range.", "log10_of_the_precursor's_uptake_on_bare Si_over_that_on_SiO₂": {"r²SCAN+rVV10": [5.7, 5.1, 4.7], "rev-vdW-DF2": [6.5, 5.8, 5.3], "optB88-vdW": [6.3, 5.7, 5.2], "HSE06-D3(BJ)": [7.1, 6.4, 5.8], "spread": [1.4, 1.3, 1.1]}, "at_500_C": "By r²SCAN+rVV10, on bare Si the precursor is taken up by reacting (GeCl₄ → GeCl₃* + Cl*), at about 10^2 s⁻¹. On bare Si that reaction may have an easier way than the one that is given, so the rate may be too low. On bare Si a reaction whose path wasn't found could be faster. On SiO₂ the precursor is taken up by reacting (O–H* + GeCl₄ → O–GeCl₃* + HCl), at about 10^-3 s⁻¹. On SiO₂ part of that reaction's way has no calculated top, so the rate may be too high. Its calculated uptake is at least tenfold faster on bare Si by all 4 methods."}, "run_times": {"about": "Measured hours of all the calculations that this pair draws on, most of which other records share. A card is a GPU.", "programs": ["dft", "dft", "PET-MAD-S 1.6.0", "simple-dftd3 1.7"], "r²SCAN+rVV10": {"core_hours": 99.05}, "rev-vdW-DF2": {"core_hours": 4.3}, "optB88-vdW": {"core_hours": 3.76}, "HSE06-D3(BJ)": {"core_hours": 19.24}, "ωB97M-V": {"core_hours": 25.46, "card_hours": 0.01}, "searches, and other runs": {"core_hours": 46.94, "card_hours": 0.06}}}